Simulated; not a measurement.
{"formula": "CsAg2SbSe4", "space_group": "I222", "property": "spin–orbit splittings at the band edges", "method": {"name": "r²SCAN with spin–orbit coupling", "program": "dft", "known_error": "In our tests on 11 semiconductors with no atom heavier than tellurium, r²SCAN's split-off energies were typically 5% under the measured ones (in Carrier and Wei, arXiv:cond-mat/0403409), while its gaps are usually too narrow, and its spin splittings have had only one test against measurement (Sakano et al., arXiv:1205.3005)."}, "notes": ["The bands, and so the gap, were made self-consistent with spin–orbit coupling, with no atom moved.", "Coordinates of k are in the reciprocal axes of the conventional cell.", "The remaining notes are on the crystal's structure and ground state.", "r²SCAN+rVV10 puts Cu's and Ag's filled d levels too high, so such a compound's gap is typically 0.6 to 1.1 eV too narrow, and can close."], "caution": "Some of these results are doubtful; see the notes after them.", "structure": {"cell": {"a": 6.934, "b": 8.029, "c": 8.966}, "sites": [["Cs", "2a", 0, 0, 0], ["Ag", "4j", 0, 0.5, 0.1684], ["Sb", "2c", 0, 0, 0.5], ["Se", "8k", 0.2043, 0.1836, 0.3394]], "relaxed_in": "r²SCAN+rVV10", "starting_structure": "a calculated one from the Alexandria database"}, "values": {"r²SCAN_gap_without_the_coupling_eV": 0.73, "r²SCAN_gap_with_the_coupling_eV": 0.74, "valence_top_at": "zone-boundary point k = (0, 0, 1)", "conduction_bottom_at": "zone-boundary point k = (0, 0, 1)", "valence_spin_splitting_meV": 0, "valence_spin_splitting_coefficient_α_eV_Å": 0.09, "conduction_spin_splitting_meV": 0, "conduction_spin_splitting_coefficient_α_eV_Å": 0.09}, "ground_state": {"method": "r²SCAN+rVV10", "program": "dft", "energy_above_hull_meV_per_atom": 44, "magnetic_order": "none"}, "notes_on_the_results": {"notes": ["r²SCAN's gap with the coupling, 0.74 eV, is well under HSE06's with spin–orbit coupling, 1.33, which can make the spin splittings many times too large.", "Without the coupling, neither edge is a threefold level that lies clear of the other bands, so no split-off energy is given.", "Spins at the valence edge: the band's two branches lie within 1 meV of each other. Near the zone-boundary point k = (0, 0, 1) they part by 2αk, with a linear coefficient α of 0.09 eV Å across [0 0 1] and next to nothing along it. The spins turn the opposite way to k as k goes round the point, in Dresselhaus's pattern. Their component along any one axis makes up at most 51% of their squared length, with each direction of k weighted by its splitting squared. Rashba's pattern makes up 0% of the spins' squared length, with the same weights.", "Spins at the conduction edge: the band's two branches lie within 1 meV of each other. Near the zone-boundary point k = (0, 0, 1) they part by 2αk, with a linear coefficient α of 0.09 eV Å along [1 0 0] and under 0.05 across it. The spins point towards the point or away from it, in a radial pattern, one way where k lies along [0 0 1] and the other way where it lies across that. Their component along any one axis makes up at most 85% of their squared length, with each direction of k weighted by its splitting squared. Rashba's pattern makes up 0% of the spins' squared length, with the same weights."]}, "run_times": {"this_property": ["r²SCAN single point, 2 runs (8 atoms): 15 s (45 k-points) and 30 s (192 k-points) on 4 vCPUs (Intel Xeon).", "r²SCAN single point with band energies (8 atoms, 96 k-points, bands at 107 k-points): 17 s on 16 vCPUs (Intel Xeon).", "r²SCAN single point with band energies (8 atoms, 96 k-points, bands at 4 k-points): 37 s on 4 vCPUs (Intel Xeon).", "r²SCAN+SOC single point with band energies (8 atoms, 72 k-points, with a search for the band edges over many further k-points): 44 s on 16 vCPUs (Intel Xeon).", "Together these used 22 vCPU-minutes."]}}